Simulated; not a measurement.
{"formula": "Tb2Te4O11", "space_group": "C2/c", "property": "dielectric response", "method": {"name": "r²SCAN perturbation theory, at 0 K", "program": "our DFT code", "known_error": "In our tests against measurements, in r²SCAN, electronic permittivities of main-group and closed-shell compounds were typically 4% too high (65 crystals), and static ones from 20 to 40 were 16% off (20, mostly measured at room temperature); in oxides with 4f in the core, three electronic ones were within 7% and four static ones under 30 were 1 to 22% off."}, "notes": ["The indices and the reflectance, at normal incidence, hold well below the gap and above the vibrations, and the polarisability is by Clausius and Mossotti's relation. A single permittivity is a mean over directions, and the single index and the reflectance follow from the mean electronic permittivity. The principal indices are listed lowest first, and the birefringence is their spread.", "Tensors have x along a and y in the plane of a and b, and a Born tensor is that of the atom at its site's listed position, with a row for each direction of the field. An element's sites are numbered in the structure's order.", "The listed frequencies are harmonic, at Γ and transverse, with each degenerate set given once. Stability away from Γ wasn't calculated.", "The values leave out spin–orbit coupling.", "The remaining notes are on the crystal's structure and ground state.", "Tb is calculated as trivalent, with its 4f electrons held in the core, so their moment and levels are left out. Its PAW file is pslibrary's, regenerated with an added f projector that was set by agreement with VASP.", "Tb's filled 4f level can really lie above the anions' bands, and narrow the gap greatly.", "The gap in r²SCAN is usually too narrow, unless a real 4f level lies inside it.", "The ground state's values with spin–orbit coupling are our DFT code's without it, plus the changes that VASP finds in r²SCAN, since our DFT code can't add it with our PAW files that hold 4f electrons in the core."], "values": {"static_permittivity": 21.8, "electronic_permittivity": 4.39, "ionic_permittivity": 17.4, "refractive_index": 2.1, "principal_refractive_indices": [1.962, 2.073, 2.243], "birefringence": 0.281, "reflectance_below_the_gap": 0.125, "electronic_polarisability_Å3_per_formula_unit": 31.5, "static_permittivity_tensor": [[35.8, 0, -14.7], [0, 12.1, 0], [-14.7, 0, 17.3]], "electronic_permittivity_tensor": [[4.75, 0, -0.5], [0, 4.3, 0], [-0.5, 0, 4.13]], "born_charges_e": [{"site": "Tb", "mean": 4.33, "tensor": [[4.0, 0.09, -0.46], [-0.04, 4.51, 0.22], [-0.24, -0.09, 4.49]]}, {"site": "Te1", "mean": 4.17, "tensor": [[5.51, -0.67, -1.13], [-0.03, 3.31, 0.64], [-1.25, 0.9, 3.7]]}, {"site": "Te2", "mean": 3.76, "tensor": [[4.57, 0.88, -0.37], [0.4, 3.86, -0.5], [-0.39, -0.56, 2.84]]}, {"site": "O1", "mean": -2.59, "tensor": [[-4.41, 0, 1.11], [0, -1.51, 0], [1.94, 0, -1.85]]}, {"site": "O2", "mean": -2.25, "tensor": [[-2.27, -0.36, -0.31], [-0.43, -1.95, -0.72], [-0.36, -0.46, -2.54]]}, {"site": "O3", "mean": -2.17, "tensor": [[-2.28, 0.33, 0.93], [0.39, -2.11, -1.01], [0.47, -0.85, -2.11]]}, {"site": "O4", "mean": -2.04, "tensor": [[-1.62, 0.68, 0.42], [0.26, -2.62, -0.89], [0.14, -0.5, -1.89]]}, {"site": "O5", "mean": -2.1, "tensor": [[-2.02, -0.29, -0.02], [-0.32, -2.34, -1.2], [-0.1, -0.8, -1.94]]}, {"site": "O6", "mean": -2.41, "tensor": [[-3.69, -0.74, 0.39], [-0.94, -1.91, -0.32], [0.78, -0.01, -1.62]]}], "infrared_active_frequencies_cm-1": [40, 40, 60, 72, 105, 118, 119, 124, 135, 151, 159, 162, 168, 168, 183, 187, 191, 202, 208, 212, 237, 252, 267, 284, 293, 299, 317, 322, 352, 363, 368, 372, 385, 419, 424, 467, 467, 559, 612, 615, 664, 669, 686, 699, 743, 756, 774, 785], "permittivity_that_each_adds": [0.14, 0.06, 0.02, 5.19, 1.96, 0.04, 0.17, 0.52, 0.13, 1.33, 0.25, 0.76, 0.95, 0.39, 0.0, 0.84, 0.05, 0.19, 0.11, 0.07, 0.29, 0.64, 0.02, 0.64, 0.01, 0.34, 0.39, 0.0, 0.1, 0.08, 0.08, 0.05, 0.07, 0.13, 0.01, 0.0, 0.04, 0.4, 0.17, 0.27, 0.11, 0.08, 0.09, 0.02, 0.07, 0.08, 0.01, 0.02], "other_optical_frequencies_cm-1": [58, 80, 83, 92, 95, 100, 104, 114, 118, 119, 132, 135, 141, 153, 156, 162, 172, 173, 178, 189, 204, 224, 234, 237, 241, 259, 289, 297, 305, 311, 321, 364, 372, 373, 388, 391, 415, 417, 439, 440, 583, 619, 629, 682, 685, 698, 699, 758, 773, 788, 791], "highest_polar_longitudinal_frequency_cm-1": 817}, "structure": {"cell": {"a": 12.424, "b": 5.141, "c": 16.164, "beta": 105.66}, "sites": [["Tb", "8f", 0.1183, 0.2478, 0.0365], ["Te", "8f", 0.1208, 0.2213, 0.6987], ["Te", "8f", 0.1291, 0.2192, 0.3743], ["O", "4e", 0, 0.6516, 0.25], ["O", "8f", 0.0239, 0.0836, 0.5961], ["O", "8f", 0.0707, 0.3884, 0.4551], ["O", "8f", 0.1466, 0.4447, 0.1676], ["O", "8f", 0.2079, 0.0444, 0.9461], ["O", "8f", 0.2468, 0.0642, 0.6261]], "relaxed_in": "r²SCAN", "starting_structure": "a measured one from the Crystallography Open Database"}, "ground_state": {"method": "r²SCAN", "program": "our DFT code", "energy_above_hull_meV_per_atom": 0, "magnetic_order_without_4f_moments": "none"}, "notes_on_the_results": {"notes": ["Of the 17.4 that the ions add to the mean permittivity, 5.19 comes from the vibration at 72 cm⁻¹ (kinetic energy 64% Te, 21% Tb and 15% O) and 1.96 from that at 105 cm⁻¹ (55% Te and 38% O). The lowest vibration that adds 0.1 or more is at 40 cm⁻¹ (42% Te, 38% Tb and 20% O), and adds 0.14. The polar vibrations' mean frequency, weighted by what each adds and taken over inverse squares, is 104 cm⁻¹.", "The lowest optical vibration's kinetic energy is 42% Te, 38% Tb and 20% O, and the highest one's 92% O.", "The structure's symmetry forbids piezoelectricity."]}, "run_times": {"this_property": ["Our DFT code, r²SCAN DFPT Γ-point phonons, permittivity and Born charges with their ground state (34 atoms, 25 k-points, 192-point k-mesh for the field's response in a reduced basis): 1.8 h on 16 vCPUs (Intel Xeon)."]}}